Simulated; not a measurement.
{"what": "The passage of one Re atom through monolayer h-BN with a four-atom hole (one N and its three neighbours).", "series": ["Metals through monolayer h-BN with a four-atom hole (one N and its three neighbours) (the metal changes)", "Re through openings in monolayer h-BN (the opening changes)"], "method": "Plane-wave PAW DFT in our DFT code, with a smooth cutoff about 510 eV, Gaussian smearing of 0.01 eV, a dipole correction and a search for lower electronic states at each minimum and top. Structures, and every value that names no other method, are from r²SCAN+rVV10 on Γ alone, at its own lattice constant. The values of HSE06+rVV10, rev-vdW-DF2, RPBE are single points at those structures, and not their own minima or saddles. HSE06's rVV10 has our DFT code's own fitted damping. RPBE has no dispersion. The periodic cell is neutral, with one guest, and the sheet free-standing, with no substrate, metal film or field. Energies are static, with no zero-point or thermal terms, and with collinear spin and no spin–orbit coupling.", "search": "The learned potential PET-MAD-S 1.6 proposed the structures: it dropped the atom on up to ten spots of each face (or of one, where they're alike) and put it at 16 random places in the sheet, all within 3.1 Å of the defect's middle. The minima and tops given here were then relaxed in r²SCAN+rVV10, with every atom free and the cell fixed, the tops by a climbing elastic band. The atom was also dropped into the widest channel in r²SCAN+rVV10 itself. The path is the lowest over all those hops, which may be joined through copies by symmetry. Hops that looked far lower than the highest weren't climbed. No path was tried on which the atom stays behind in place of one of the sheet's, so a lower route may exist.", "lab_check": "The barriers are unchecked, as we found no measured one for a metal's passage through a known opening. Against related measurements, mostly on supported sheets or bulk crystals, r²SCAN+rVV10 missed two of our marks. Taking a top under the free atom's energy plus 0.3 eV as passable, it gave 4 of 5 reported outcomes (3 of them inferred with DFT's help), but not the only one that was blocked, Au at bilayer silica. For K on graphene it gave a binding 46% (0.46 eV) stronger, and a height just over 7% lower, than those on graphite, against marks of 25% and 7%. It met our marks on 6 bond lengths in graphene's holes (1.2% off on average; 4 are EXAFS fits of N-doped carbon powders) and on adatoms' sites and magnetism (5 of 6 right, but not Co's site).", "known_errors": "The search can miss a lower path or minimum. A second one, with other random starts and twice the effort, moved 5 of 58 random cases' barriers by over 0.1 eV: one down by 0.4 eV (53%), and four up by 8 to 14%. Another learned potential led DFT to a barrier over 0.1 eV lower in 2 of 27 (by 4 to 5%), and to such a deeper minimum in 1 of 28 (by 7% of its binding). Cells about twice as large moved 10 barriers by 0.05 eV on average (1.5% of their mean, but 45% of the smallest), and their binding energies by up to 7%, though the cases that depend most on the k-mesh weren't among them. In 4 cases VASP, on the same structures, differed by up to 0.02 eV in the barrier (at most 8%) and up to 0.13 eV in the binding energy (29% of that one).", "definitions": "A minimum counts if the guest has pulled none of the sheet's atoms from its place and lies within 3.9 Å of the defect's axis, or else only where no other was found. A landing is the lowest such one that an atom dropped from that side relaxed into, which can lie within the sheet, or at which the proposed paths stopped at over 0.5 Å from the middle on that side, if the way from there has the same top. A barrier is the path's top over that landing, so it leaves out the energy to get away again afterwards. The binding energy is the free atom's and the empty sheet's, less that of the deepest minimum that counts, which needn't lie on the path. A height is over the sheet's middle plane, as that lies about the atom. The solid metal is hcp Re.", "empty_sheet": {"cell": "B33N35", "unstrained_lattice_constant_A": 2.499, "faces_are_alike": true, "widest_straight_channel_radius_to_the_nuclei_A": 2.3, "buckling_A": 0.0, "cell_moment_muB": {"r²SCAN+rVV10": 0.0, "HSE06+rVV10": 0.0, "rev-vdW-DF2": 0.0, "RPBE": 0.0}, "highest_filled_and_lowest_empty_level_from_the_upper_vacuum_eV": {"r²SCAN+rVV10": [-5.93, -3.62], "HSE06+rVV10": [-6.51, -3.04]}, "about": "This is the lowest form that was found from starts near the plain cut. One whose atoms have hopped to other sites could be lower.", "largest_move_as_the_opening_relaxed_A": 0.48}, "free_atom_moment_muB": {"r²SCAN+rVV10": 5.0, "HSE06+rVV10": 5.0, "rev-vdW-DF2": 5.0, "RPBE": 5.0}, "outcome": "From above the atom relaxes as far as it does from below, so no barrier was found on the way in. What holds it back is the depth of its minimum. In r²SCAN+rVV10 the opening holds the atom 10.0 eV more tightly than the perfect sheet does, so getting away costs more than passing.", "energies": {"barrier_from_above_eV": {"r²SCAN+rVV10": 0.0}, "binding_energy_eV": {"r²SCAN+rVV10": 10.21, "HSE06+rVV10": 9.67, "rev-vdW-DF2": 9.38, "RPBE": 8.26}, "deepest_minimum_over_the_solid_metal_eV": {"r²SCAN+rVV10": -2.25}, "deepest_minimum_over_an_adatom_on_the_perfect_sheet_eV": {"r²SCAN+rVV10": -9.99, "HSE06+rVV10": -9.46, "rev-vdW-DF2": -9.2, "RPBE": -8.43}}, "agreement": {"binding_energy": "The 4 functionals span 1.95 eV (19% of r²SCAN+rVV10's value), and agree on the sign."}, "landing_from_above": {"height_A": -0.02, "nearest_neighbours_A": {"N": [2.02, 2.07, 2.25, 2.37], "B": [2.54]}, "guest_hirshfeld_moment_muB": 2.45, "guest_bader_charge_e": 1.82, "largest_move_of_a_sheet_atom_A": 0.64, "cell_moment_muB": {"r²SCAN+rVV10": 1.0, "HSE06+rVV10": 1.0, "rev-vdW-DF2": 1.0, "RPBE": 1.0}, "highest_filled_and_lowest_empty_level_from_the_upper_vacuum_eV": {"r²SCAN+rVV10": [-5.85, -5.38], "HSE06+rVV10": [-6.32, -5.45]}}, "structures": {"about": "Cartesian positions in Å, from r²SCAN+rVV10, of the guest and of 24 of the sheet's atoms about its way.", "cell": [[14.996, 0.0, 0.0], [-7.498, 12.987, 0.0], [0.0, 0.0, 14.0]], "empty": ["B -2.51 2.80 0.00", "N -1.40 1.83 0.00", "N -2.48 4.26 0.00", "B 1.17 -3.57 0.00", "N 0.89 -2.13 0.00", "N 2.29 0.29 0.00", "B 0.00 2.41 0.00", "N 1.40 1.83 0.00", "B -1.22 4.93 0.00", "N 0.00 4.07 0.00", "B 2.09 -1.20 0.00", "N 3.52 -2.03 0.00", "B 3.68 0.77 0.00", "B 2.51 2.80 0.00", "N 3.78 2.18 0.00", "N 2.48 4.26 0.00", "N -3.52 -2.03 0.00", "B -3.68 0.77 0.00", "N -2.29 0.29 0.00", "N -3.78 2.18 0.00", "B -1.17 -3.57 0.00", "N 0.00 -4.37 0.00", "B -2.09 -1.20 0.00", "N -0.89 -2.12 0.00"], "landing_from_above": ["Re -0.07 0.51 -0.01", "B -2.45 2.87 0.07", "N -1.14 2.22 0.07", "N -2.47 4.33 0.07", "B 1.22 -3.65 0.19", "N 1.25 -2.26 0.40", "N 2.24 -0.03 0.02", "B 0.00 3.05 -0.04", "N 1.12 2.20 -0.13", "B -1.26 5.12 0.03", "N 0.00 4.45 -0.04", "B 2.39 -1.45 0.17", "N 3.69 -2.16 0.13", "B 3.57 0.69 -0.04", "B 2.42 2.85 -0.13", "N 3.66 2.13 -0.10", "N 2.47 4.32 -0.13", "N -3.68 -2.14 -0.08", "B -3.59 0.70 0.01", "N -2.26 0.00 -0.03", "N -3.68 2.14 0.05", "B -1.20 -3.60 -0.09", "N 0.00 -4.39 0.03", "B -2.38 -1.45 -0.09", "N -1.17 -2.17 -0.18"]}, "run_times": ["relaxation with r²SCAN+rVV10 in our DFT code (2 atoms): 4 s on 8 vCPUs (AMD EPYC).", "starting structures, relaxed by the learned potential PET-MAD-S 1.6 (68 atoms): 63 s on 4 vCPUs (AMD EPYC).", "r²SCAN+rVV10 relaxations in our DFT code, with searches for lower electronic states, 22 runs (68 to 69 atoms): 26 to 844 s each on 16 vCPUs (AMD EPYC, Intel Xeon).", "a search for resting places and paths, by the learned potential PET-MAD-S 1.6 (69 atoms): 141 s on 8 vCPUs (Intel Xeon).", "single points in our DFT code, with searches for lower electronic states, by r²SCAN+rVV10, rev-vdW-DF2, RPBE, 3 runs (1 to 69 atoms): 37 to 353 s each on 16 vCPUs (AMD EPYC, Intel Xeon).", "HSE06+rVV10 single point in our DFT code, started from r²SCAN+rVV10's, with searches for lower electronic states (69 atoms): 27 s on one H100.", "HSE06+rVV10 single point in our DFT code, started from r²SCAN+rVV10's, with searches for lower electronic states, 2 runs (1 to 68 atoms): 15 to 16 s each on one H200.", "r²SCAN+rVV10 relaxation of the solid metal in our DFT code (2 atoms): 11 s on 8 vCPUs (AMD EPYC)."]}